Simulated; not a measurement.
{"formula": "V4SiTe4S4", "space_group": "F-43m", "property": "band gap", "method": {"name": "HSE06, without phonons or spin–orbit coupling", "program": "dft", "known_error": "In our tests on 44 magnetic insulators of 3d metals, HSE06 missed the measured gap, mostly an edge of absorption, by 0.7 eV on average, and was usually too wide."}, "notes": ["Whether the gap is direct is judged in the zone of the magnetic cell, which is twice as large as the crystal's primitive cell and folds its bands.", "HSE06 can open a false gap in a magnetic chalcogenide, pnictide or intermetallic compound of V, Cr, Fe, Co or Ni that is really a metal, or make a real gap far too wide: in one of our tests three times the measured one.", "HSE06 with spin–orbit coupling isn't set up here for magnets.", "Spin–orbit coupling, which is left out, may change this gap.", "The remaining notes are on the crystal's structure and ground state.", "r²SCAN can choose the wrong magnetic order, or give one to a crystal that really has none."], "caution": "Some of these results are doubtful; see the notes after them.", "structure": {"cell": {"a": 10.699}, "sites": [["V", "16e", 0.4022, 0.4022, 0.4022], ["Si", "4a", 0, 0, 0], ["Te", "16e", 0.1349, 0.1349, 0.1349], ["S", "16e", 0.6168, 0.6168, 0.6168]], "relaxed_in": "r²SCAN", "starting_structure": "a calculated one, made by putting other elements into a structure from the Materials Project or the Crystallography Open Database and relaxing it with the learned potential PET-OMat"}, "values": {"band_gap_eV": 0.89, "gap_type": "direct", "least_direct_gap_eV": 0.89, "band_gap_with_spin_orbit_eV": null}, "ground_state": {"method": "r²SCAN", "program": "dft", "energy_above_hull_meV_per_atom": 69, "band_gap_eV": 0.32, "band_gap_with_spin_orbit_eV": 0.28, "magnetic_order": "antiferromagnetic", "kind_of_order_is_decided_in_this_method": false}, "notes_on_the_results": {"notes": ["HSE06's state is the lower of two that were found with the d or f orbitals filled differently, by 16 meV per atom.", "The remaining notes are on the crystal's structure and ground state.", "The magnetic order is undecided, since the states that were compared may fill their orbitals differently.", "In its magnetic order, a distortion strains the crystal by up to 1.0% and shifts atoms by up to 0.02 Å, which is averaged out in the structure that is given."]}, "run_times": {"this_property": ["HSE06 single point with band energies (26 atoms, 18 k-points, bands at 6 k-points, spin-polarised): 1.8 min on 32 vCPUs (AMD EPYC).", "PBEsol+U single point, 2 runs (26 atoms, 4 k-points, spin-polarised): 7 to 13 s each on 4 vCPUs.", "PBEsol+U search for the lowest filling of the orbitals (26 atoms, 4 k-points, spin-polarised, light settings): 18 min on 4 vCPUs (Intel Xeon Platinum 8488C).", "PBEsol+U single point, 2 runs (26 atoms, 4 k-points, spin-polarised): 12 s to 2.4 min each on 4 vCPUs (AMD EPYC).", "HSE06 single point with band energies, with its SCF unconverged (26 atoms, 18 k-points, bands at 6 k-points, spin-polarised): 2.7 min on 32 vCPUs (AMD EPYC).", "HSE06 single point with band energies (26 atoms, 18 k-points, bands at 6 k-points, spin-polarised): 22 min on 32 vCPUs (AMD EPYC).", "Together these used 15 vCPU-hours."]}}